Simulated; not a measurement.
{"formula": "Zr(H2PO4)(PO4)·2H2O", "space_group": "P2_1", "property": "refractive index and optical absorption", "method": {"name": "r²SCAN+rVV10 by independent particles, moved to HSE06's gap, without excitons, local fields, phonons or spin–orbit coupling", "program": "dft", "known_error": "In our tests on 54 crystals with direct gaps over 1.2 eV, it missed the refractive index measured below the gap by 3% on average, while Abbe numbers were about a quarter too high, and absorption near the edge was often only half the measured."}, "notes": ["Local fields would lower the index and the absorption most for light polarised perpendicular to its layers. In our tests on four layered semiconductors, that index less the one within the layers was 0.2 to 0.6 too high, so a large birefringence may be half the real one, and a small one many times too small or of the wrong sign.", "The onsets share the error of HSE06's gap. In our tests on 19 crystals other than halides to which it gave over 6 eV, HSE06 missed the measured gap, mostly an edge of absorption, by 0.65 eV on average, and was usually too narrow.", "The remaining notes are on the crystal's structure and ground state.", "The gap in r²SCAN+rVV10 is typically 20 to 30% too narrow, by our tests."], "caution": "The crystal's structure or ground state is in some doubt; see the notes after the results.", "structure": {"cell": {"a": 5.384, "b": 6.604, "c": 12.225, "beta": 101.04}, "sites": [["Zr", "2a", 0.1814, 0.0026, 0.369], ["H", "2a", -0.0576, 0.8523, 0.9711], ["H", "2a", 0.0051, 0.9206, 0.0948], ["H", "2a", 0.1675, 0.431, 0.2221], ["H", "2a", 0.111, 0.5953, 0.1274], ["H", "2a", 0.3535, 0.9218, 0.0385], ["H", "2a", 0.4847, 0.5933, 0.1855], ["P", "2a", 0.245, 0.5037, 0.4423], ["P", "2a", 0.3814, 0.4095, 0.8087], ["O", "2a", 0.0825, 0.4995, 0.5321], ["O", "2a", 0.1157, 0.4955, 0.775], ["O", "2a", 0.0649, 0.8334, 0.041], ["O", "2a", 0.1859, 0.3187, 0.3652], ["O", "2a", 0.1864, 0.6916, 0.3693], ["O", "2a", 0.2137, 0.4761, 0.1526], ["O", "2a", 0.3553, 0.175, 0.7958], ["O", "2a", 0.4678, 0.466, 0.9345], ["O", "2a", 0.4296, -0.0066, 0.257], ["O", "2a", 0.4752, 0.0027, 0.502]], "relaxed_in": "r²SCAN+rVV10", "starting_structure": "a measured one from the Crystallography Open Database"}, "values": {"refractive_index_at_long_wavelengths": 1.57, "electronic_permittivity": 2.46, "refractive_index_at_589_nm": 1.58, "refractive_index_at_589_nm_by_polarisation": {"along b": 1.58, "at 22° from c": 1.58, "at 11° from a": 1.6}, "birefringence_at_long_wavelengths": 0.023, "birefringence_at_589_nm": 0.025, "abbe_number": 57, "onset_of_direct_absorption_at_1_per_μm_eV": 6.65, "onset_above_band_gap_eV": 0.12, "onset_of_direct_absorption_at_10_per_μm_eV": 6.78, "direct_absorption_at_589_nm_per_μm": 0, "efficiency_of_an_ideal_solar_cell_0.5_μm_thick_by_direct_absorption_percent": 0.0}, "ground_state": {"method": "r²SCAN+rVV10", "program": "dft", "energy_above_hull_meV_per_atom": 14, "magnetic_order": "none"}, "notes_on_the_results": {"notes": ["Every transition is moved up by 1.22 eV, which makes the least direct gap 6.54 eV, as in HSE06. That is also its band gap, to within 0.02 eV.", "The transition across r²SCAN+rVV10's least direct gap, at Γ, is weak: its Kane energy 2|p|²/m is 0.03 eV, as a mean over polarisations. That is summed over the 2 transitions within about 0.03 eV of the lowest. The first transition at that point whose mean Kane energy is 1 eV or more lies 0.73 eV higher.", "Some polarisation reaches 1 per μm at 6.59 eV, and at 6.76 eV all of them do, a spread of 0.17 eV. The first polarisation lies at 3° from a and the last nearly perpendicular to the ab plane, 89° apart.", "Up to 14 eV, the mean ε₂, smoothed, has peaks of 2.4 at 7.4 eV, 1.2 at 8.5 eV and 2.3 at 11.9 eV.", "The remaining notes are on the crystal's structure and ground state.", "The crystal's relaxation moved far from the starting structure."]}, "run_times": {"this_property": ["HSE06 single point with band energies (38 atoms, 18 k-points, bands at 9 k-points): 69 s on 16 vCPUs (Intel Xeon).", "r²SCAN+rVV10 single point with independent-particle optics, 2 runs (38 atoms, 48 k-points): 24 s (1 k-point for the optics, 75 empty bands) and 5.2 min (109 empty bands) on 16 vCPUs (AMD EPYC).", "Together these used 1.8 vCPU-hours."]}}